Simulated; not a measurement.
{"formula": "Cs2AlBS4", "space_group": "Fddd", "property": "band gap", "method": {"name": "HSE06, without phonons or spin–orbit coupling, but for the values that name the coupling", "program": "dft", "known_error": "In our tests on crystals other than halides to which it gave 4 to 6 eV, HSE06 missed 14 measured band gaps by 0.4 eV on average, nearly always too narrow, and 28 edges of absorption by as much, either way."}, "notes": ["HSE06's band edges were sought on its k-mesh, at points where the ground state's bands lie at or near their edges, and where its own levels pointed to a narrower gap. So a place that symmetry doesn't fix is usually taken from those bands, and is only rough.", "Coordinates of k are in the reciprocal axes of the conventional cell."], "structure": {"origin_choice": 2, "cell": {"a": 5.498, "b": 13.357, "c": 24.319}, "sites": [["Cs", "16g", 0.125, 0.125, 0.3007], ["Al", "8a", 0.125, 0.125, 0.125], ["B", "8b", 0.125, 0.125, 0.625], ["S", "32h", 0.0896, 0.2924, 0.8286]], "relaxed_in": "r²SCAN+rVV10", "starting_structure": "a calculated one from the Alexandria database"}, "values": {"band_gap_eV": 4.23, "gap_type": "indirect", "valence_top_at": "Γ", "conduction_bottom_at": "near k = (0.37, 1, 1)", "least_direct_gap_eV": 4.39, "least_direct_gap_at": "Γ", "band_gap_with_spin_orbit_eV": 4.23}, "ground_state": {"method": "r²SCAN+rVV10", "program": "dft", "energy_above_hull_meV_per_atom": 48, "band_gap_eV": 3.54, "magnetic_order": "none"}, "notes_on_the_results": {"notes": ["Spin–orbit coupling doesn't change the gap in r²SCAN on this structure, and so is taken not to change HSE06's."]}, "run_times": {"this_property": ["HSE06 single point with band energies (16 atoms, 15 k-points, bands at 7 k-points): 28 s on 16 vCPUs (Intel Xeon).", "r²SCAN single point, 2 runs (16 atoms): 10 s (20 k-points) and 21 s (80 k-points) on 4 vCPUs (Intel Xeon).", "r²SCAN single point with band energies, 2 runs (16 atoms, 20 k-points): 10 s (bands at 33 k-points) and 17 s (bands at 64 k-points) on 16 vCPUs (Intel Xeon).", "r²SCAN+SOC single point with band energies (16 atoms, 20 k-points, with a search for the band edges over many further k-points): 25 s on 16 vCPUs (Intel Xeon).", "Together these used 23 vCPU-minutes.", "Of these, the runs added for a study of the band edges with spin–orbit coupling (methods run: r²SCAN, r²SCAN+SOC) used 16 vCPU-minutes.", "A calculation may also rest on runs that weren't added for it."]}}